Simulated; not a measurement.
{"formula": "RbGdF4", "space_group": "P4/mmm", "property": "magnetic ordering temperature, exchange couplings and magnons", "method": {"name": "r²SCAN fit to collinear orders' energies, with a classical Monte Carlo", "program": "The DFT code and UppASD 6.0.2", "known_error": "Our tests had too few crystals with such spins to give its error."}, "notes": ["These values belong to the calculated collinear order, which may well not be the real one, and another order would have others.", "The couplings are from the energies of collinear orders, with the relaxed crystal held. 16 runs were made, in cells of up to 24 atoms. The k-meshes have 24 to 75 points.", "The Curie–Weiss temperature is much rougher than an ordering temperature, and can have the wrong sign where couplings compete.", "A coupling's neighbours are the number of such pairs that an atom of its first site has, on average.", "With the same couplings, quantum spins S would have mean-field and Curie–Weiss temperatures (S + 1)/S times as large as these classical ones.", "The model leaves out the spins' dipolar energy, which matters where they order at a few kelvin.", "The remaining notes are on the crystal's structure and ground state.", "The gap of a halide in r²SCAN is typically 25 to 35% too narrow, by our tests.", "r²SCAN can choose the wrong magnetic order, or give one to a crystal that really has none."], "caution": "Some of these results are doubtful; see the notes after them.", "structure": {"cell": {"a": 3.917, "c": 6.551}, "sites": [["Rb", "1a", 0, 0, 0], ["Gd", "1d", 0.5, 0.5, 0.5], ["F", "4i", 0, 0.5, 0.3046]], "relaxed_in": "r²SCAN", "starting_structure": "a calculated one, made by putting other elements into a structure from the Materials Project or the Crystallography Open Database and relaxing it with the learned potential PET-OMat"}, "values": {"curie_temperature_K": 0.13, "mean_field_temperature_K": 0.34, "curie_weiss_temperature_K": 0.34, "model_keeps_the_order": true, "magnon_bandwidth_meV": 0.058, "mean_spins_with_what_they_induce_μB": {"Gd": 7.0}, "chief_couplings": [{"pair": "Gd–Gd", "distance_Å": 3.92, "neighbours": 4, "J_meV": 0.03}, {"pair": "Gd–Gd", "distance_Å": 5.54, "neighbours": 4, "J_meV": 0.0}, {"pair": "Gd–Gd", "distance_Å": 7.63, "neighbours": 8, "J_meV": 0.0}, {"pair": "Gd–Gd", "distance_Å": 7.83, "neighbours": 4, "J_meV": 0.0}]}, "ground_state": {"method": "r²SCAN", "program": "dft", "energy_above_hull_meV_per_atom": 28, "magnetic_order": "ferromagnetic", "kind_of_order_is_decided_in_this_method": false}, "notes_on_the_results": {"notes": ["They are fitted to E = −Σ J e·e over pairs of unit vectors, so a positive J favours parallel spins. There are 5 couplings, out to 7.8 Å, which take in those of longer bonds. Of the couplings, 1 is too small to tell from none, and taken as none. The fit misses the energies by 0.00 meV per spin, where those energies span 0.10 meV per spin.", "All of one atom's couplings add up to: Gd +0.09 meV.", "In the model this order is stable against every small turn, so no spiral, canting or other order lies lower.", "In one direction its order has next to no stiffness, since its layers or chains are hardly coupled or since couplings cancel, and a lone layer or chain of such spins never quite orders. So the Monte Carlo's figure is only an estimate: the temperature at which the order spreads across the finite sample that was simulated, or across one of its layers. Whether and where the real crystal orders would depend on its anisotropy and on quantum fluctuations, which are left out.", "The magnons are from linear spin-wave theory without anisotropy, and some spins twist almost freely, at least in one direction, so no stiffness is given for the long waves.", "The remaining notes are on the crystal's structure and ground state.", "The crystal lies 28 meV per atom above another structure of this formula, one built by analogy with a form of RbNdF₄, in space group Pnma.", "The magnetic order is undecided, since the lowest states are too close to rank with confidence."]}, "run_times": {"this_property": ["r²SCAN single point, 14 runs (spin-polarised): from 11 s (12 atoms, 48 k-points) to 31 s (24 atoms, 24 k-points) on 4 vCPUs (Intel Xeon), summing to 3.8 min.", "r²SCAN single point, 2 runs (24 atoms, 30 k-points, spin-polarised): 10 s each on 16 vCPUs (Intel Xeon).", "UppASD, classical Heisenberg Monte Carlo temperature scan with the model's ground state and spin waves (1 spin and 10 couplings per cell, supercells of some thousands of spins): 26 s on 16 vCPUs (AMD EPYC).", "Together these used 27 vCPU-minutes."]}}